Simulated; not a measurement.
{"formula": "NbIr3", "space_group": "Pm-3m", "property": "Bader charges", "method": {"name": "r²SCAN, with Bader's analysis of the density", "program": "our DFT code", "known_error": "In our tests on over 100 crystals, our DFT code's and VASP's mean charges of an element differed by 0.01 e in the median, and by about 0.3 e at most, in perchlorates, where our DFT code's match a calculation with all the electrons."}, "notes": ["A Bader charge is not an oxidation state: in a salt it's usually smaller, and in an alloy it also counts how the atoms share the space.", "Our own script averages the atoms' charges, and gives any maximum of the density on a bond between two like atoms of a non-metal or metalloid to those atoms.", "Electrons between the atoms, as in an electride, count as an atom's unless the density has a maximum there.", "The values leave out spin–orbit coupling.", "The remaining notes are on the crystal's structure and ground state.", "A real form can lie above another if it is made at high pressure or temperature. DFT can also misrank two forms, as r²SCAN puts rutile above anatase, and hcp Co above bcc."], "caution": "The crystal's structure or ground state is in some doubt; see the notes after the results.", "values": {"mean_charges_e": {"Nb": 1.68, "Ir": -0.56}, "mean_basin_volumes_Å3": {"Nb": 11.0, "Ir": 16.1}}, "structure": {"cell": {"a": 3.899}, "sites": [["Nb", "1a", 0, 0, 0], ["Ir", "3c", 0, 0.5, 0.5]], "relaxed_in": "r²SCAN", "starting_structure": "a measured one from the Crystallography Open Database"}, "ground_state": {"method": "r²SCAN", "program": "our DFT code", "energy_above_hull_meV_per_atom": 9, "magnetic_order": "none"}, "notes_on_the_results": {"notes": ["The remaining notes are on the crystal's structure and ground state.", "The crystal lies 9 meV per atom above another structure of this formula, one built by analogy with a form of NbRh₃, in space group P6_3/mmc."]}, "run_times": {"this_property": ["Our DFT code, r²SCAN single point with Bader charges (4 atoms, 3,456 k-points): 10 s on 4 vCPUs (Intel Xeon)."]}}